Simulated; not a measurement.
{"formula": "Rb2CaPaTe4", "space_group": "P2/m", "property": "Bader charges", "method": {"name": "r²SCAN+rVV10, with Bader's analysis of the density", "program": "our DFT code", "known_error": "In our tests on over 100 crystals, our DFT code's and VASP's mean charges of an element differed by 0.01 e in the median, and by about 0.3 e at most, in perchlorates, where our DFT code's match a calculation with all the electrons."}, "notes": ["Sites are numbered by element in the order of the structure's list, and are given only where an element's atoms differ by 0.05 e or more.", "A Bader charge is not an oxidation state: in a salt it's usually smaller, and in an alloy it also counts how the atoms share the space.", "Our own script averages the atoms' charges, and gives any maximum of the density on a bond between two like atoms of a non-metal or metalloid to those atoms.", "The values leave out spin–orbit coupling.", "The remaining notes are on the crystal's structure and ground state.", "Few compounds of Pa have been made, so a missing competing phase is likelier than usual.", "A partly filled 5f shell has several states in r²SCAN, and a calculation can end in one that is up to 0.1 eV per atom above the lowest, with another gap and another ranking of the magnetic orders.", "With moments on an open 5f shell, the gap in r²SCAN+rVV10 was typically one to two thirds of HSE06's in our tests, both without spin–orbit coupling, which may narrow them.", "With spin–orbit coupling a gap in r²SCAN+rVV10 is usually too narrow, so it needn't be nearer the real one than the gap without.", "r²SCAN+rVV10 can choose the wrong magnetic order, or give one to a crystal that really has none."], "caution": "The crystal's structure or ground state is in some doubt; see the notes after the results.", "values": {"mean_charges_e": {"Rb": 0.78, "Ca": 1.48, "Pa": 1.95, "Te": -1.25}, "charges_of_unlike_sites_e": {"Te1": -1.28, "Te2": -1.21}, "mean_basin_volumes_Å3": {"Rb": 30.0, "Ca": 15.0, "Pa": 23.8, "Te": 51.8}}, "structure": {"cell": {"a": 7.907, "b": 4.609, "c": 8.806, "beta": 107.46}, "sites": [["Rb", "1a", 0, 0, 0], ["Rb", "1e", 0.5, 0.5, 0], ["Ca", "1f", 0, 0.5, 0.5], ["Pa", "1g", 0.5, 0, 0.5], ["Te", "2m", 0.2451, 0, 0.7033], ["Te", "2n", 0.2728, 0.5, 0.2959]], "relaxed_in": "r²SCAN+rVV10", "starting_structure": "a calculated one from the Alexandria database"}, "ground_state": {"method": "r²SCAN+rVV10", "program": "our DFT code", "energy_above_hull_meV_per_atom": 0, "magnetic_order": "antiferromagnetic"}, "notes_on_the_results": {"notes": ["The remaining notes are on the crystal's structure and ground state.", "The ground state's moments on protactinium are the spins alone, without the orbital moments that spin–orbit coupling brings. The real moments on protactinium, and their order, may be quite different, or they may vanish.", "The ground state's band edges weren't searched for again with spin–orbit coupling, so its gap with that may be too wide."]}, "run_times": {"this_property": ["Our DFT code, r²SCAN+rVV10 single point with Bader charges (32 atoms, 36 k-points, spin-polarised): 8.1 min on 16 vCPUs (Intel Xeon)."]}}